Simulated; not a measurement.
{"formula": "KTlGeSeS2", "space_group": "P-1", "property": "Bader charges", "method": {"name": "r²SCAN+rVV10, with Bader's analysis of the density", "program": "our DFT code", "known_error": "In our tests on over 100 crystals, our DFT code's and VASP's mean charges of an element differed by 0.01 e in the median, and by about 0.3 e at most, in perchlorates, where our DFT code's match a calculation with all the electrons."}, "notes": ["Sites are numbered by element in the order of the structure's list, and are given only where an element's atoms differ by 0.05 e or more.", "A Bader charge is not an oxidation state: in a salt it's usually smaller, and in an alloy it also counts how the atoms share the space.", "Our own script averages the atoms' charges, and gives any maximum of the density on a bond between two like atoms of a non-metal or metalloid to those atoms.", "The values leave out spin–orbit coupling.", "The remaining notes are on the crystal's structure and ground state.", "The gap in r²SCAN+rVV10 is typically 20 to 30% too narrow, by our tests."], "structure": {"cell": {"a": 6.705, "b": 7.328, "c": 8.501, "alpha": 88.21, "beta": 68.77, "gamma": 61.76}, "sites": [["K", "2i", 0.1039, 0.0669, 0.1862], ["Tl", "2i", 0.2783, 0.3243, 0.6124], ["Ge", "2i", 0.4255, 0.457, 0.1854], ["Se", "2i", 0.449, 0.8853, 0.7639], ["S", "2i", 0.2089, 0.6982, 0.4119], ["S", "2i", 0.2386, 0.5281, -0.0033]], "relaxed_in": "r²SCAN+rVV10", "starting_structure": "a calculated one from the Open Quantum Materials Database"}, "values": {"mean_charges_e": {"K": 0.84, "Tl": 0.59, "Ge": 1.29, "Se": -0.87, "S": -0.92}, "charges_of_unlike_sites_e": {"S1": -0.96, "S2": -0.89}, "mean_basin_volumes_Å3": {"K": 22.2, "Tl": 31.0, "Ge": 13.5, "Se": 38.5, "S": 31.9}}, "ground_state": {"method": "r²SCAN+rVV10", "program": "our DFT code", "energy_above_hull_meV_per_atom": 10, "magnetic_order": "none"}, "run_times": {"this_property": ["Our DFT code, r²SCAN+rVV10 single point with Bader charges (12 atoms, 120 k-points): 11 s on 16 vCPUs (AMD EPYC)."]}}